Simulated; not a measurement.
{"series": "Ni(CH2CHCH2)2* → Ni(CH2CHCH2)* + CH2CHCH2* on NiSi(111)", "what_changes": "the layer that covers the face", "about": "These values are gathered from the members' own records, and the series may have further members that aren't given here. A pair of members is compared in the methods that have both. The methods disagree on it if two put it in opposite orders, each by more than any stated margin, and it's otherwise too close to tell if one is within that margin. Signs are counted likewise. A percentage is null where the mean size is within the margin. Agreement between methods doesn't show that they're right.", "quantities": [{"quantity": "the top above the free molecule, in eV", "methods_and_checks": ["Plane-wave PAW DFT. rev-vdW-DF2 made the structures and vibrations, from starts that learned potentials proposed, and r²SCAN+rVV10, optB88-vdW and RPBE are single points on those structures. optB88-vdW is close kin to rev-vdW-DF2, so their agreement shows little. RPBE has no dispersion, so it binds large fragments too weakly, to the slab and to each other. A star marks what is adsorbed. Energies are electronic, with no zero-point energy unless they say so. PET-MAD ran with D3 dispersion. A covered cell keeps its whole layer, and no barrier to getting through that is counted. Against 15 barriers of small molecules on Ru, Rh, Ir and NiAl, derived from measurements (three are those of functionals that match molecular beams, one of them RPBE), the mean absolute error was 0.41 eV (46% of the mean size) in rev-vdW-DF2, 0.50 (55%) in r²SCAN+rVV10, 0.35 (39%) in optB88-vdW and 0.16 (18%) in RPBE. On average rev-vdW-DF2 put the 7 from the gas 0.56 eV (77%) too low, the 5 splittings on the surface 0.29 eV (31%) too low and the 3 recombinations 0.28 eV (22%) too high. In rev-vdW-DF2, 29 differences between them of over 0.2 eV (0.87 on average) were 58% off, and 86% had the right sign. So rev-vdW-DF2 missed our pass mark (0.2 eV and 25%, with differences under 50% off and 85% right in sign). RPBE met it. Trends between faces are barely tested. No measured case had a halogen, a precursor or a large ligand, or was on Mo or a silicide. That check is of clean faces. Among spectators only two values were checked, water's binding among O on Ru and CO's barrier to burning among O on Rh (with 0.44 of a layer, against the measured 0.5), and the mean absolute error was 0.18 eV (20% of the mean size) in rev-vdW-DF2, 0.33 (37%) in r²SCAN+rVV10, 0.18 (21%) in optB88-vdW and 0.27 (30%) in RPBE. These are too few for a pass."], "members": [{"member": "none", "rev-vdW-DF2": -2.61, "r²SCAN+rVV10": -2.93, "optB88-vdW": -2.58, "RPBE": -0.97}, {"member": "CH2CHCH2*, 2 in the cell, or 1.7 a nm²", "note": "Its own record lists doubts. ", "rev-vdW-DF2": -1.98, "r²SCAN+rVV10": -2.17, "optB88-vdW": -2.03, "RPBE": -0.27}, {"member": "H*, 3 in the cell, or 2.6 a nm²", "note": "Its own record lists doubts. ", "rev-vdW-DF2": -1.88, "r²SCAN+rVV10": -2.13, "optB88-vdW": -1.78, "RPBE": -0.11}, {"member": "N(CH3)2*, 3 in the cell, or 2.6 a nm²", "note": "In DFT a rough band between a minimum of the reactants and one of the products showed no saddle above both, so the top is the highest minimum on it. Its own record lists doubts. ", "r²SCAN+rVV10": -1.51, "optB88-vdW": -1.28, "RPBE": 1.16}, {"member": "Si*, 3 in the cell, or 2.6 a nm²", "rev-vdW-DF2": -1.45, "r²SCAN+rVV10": -1.51, "optB88-vdW": -1.57, "RPBE": -0.11}, {"member": "CH3*, 6 in the cell, or 5.2 a nm²", "note": "The saddle's mode hardly changes the reacting Ni–C distance, so it's mainly another motion, such as a turn, a slide or an approach to the slab. Its own record lists doubts. ", "rev-vdW-DF2": -0.07, "r²SCAN+rVV10": -0.34, "optB88-vdW": 0.0, "RPBE": 2.43}, {"member": "Cl*, 6 in the cell, or 5.2 a nm²", "note": "Its own record lists doubts. ", "rev-vdW-DF2": -1.53, "r²SCAN+rVV10": -1.78, "optB88-vdW": -1.6, "RPBE": 0.62}, {"member": "I*, 6 in the cell, or 5.2 a nm²", "note": "Its own record lists doubts.", "rev-vdW-DF2": -0.69, "r²SCAN+rVV10": -0.86, "optB88-vdW": -0.65, "RPBE": 1.74}, {"member": "Ni*, 9 in the cell, or 7.8 a nm²", "note": "Its own record lists doubts.", "rev-vdW-DF2": -3.5, "r²SCAN+rVV10": -4.02, "optB88-vdW": -3.39, "RPBE": -1.74}]}]}